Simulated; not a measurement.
{"formula": "Ag3CrCl8", "space_group": "C222", "property": "band gap", "method": {"name": "HSE06, without phonons or spin–orbit coupling", "program": "dft", "known_error": "In our tests HSE06 left no gap in two magnets that are measured to have one of about 1 eV or more."}, "notes": ["The calculation keeps the crystal's symmetry, so it could miss a gap that needs orbitals or charges to order, or atoms to pair.", "The remaining notes are on the crystal's structure and ground state.", "r²SCAN+U+rVV10 can choose the wrong magnetic order, or give one to a crystal that really has none."], "caution": "The crystal's structure or ground state is in some doubt; see the notes after the results.", "structure": {"cell": {"a": 7.042, "b": 10.723, "c": 7.454}, "sites": [["Ag", "2a", 0, 0, 0], ["Ag", "4k", 0.25, 0.25, 0.7513], ["Cr", "2d", 0, 0, 0.5], ["Cl", "4g", 0, 0.229, 0], ["Cl", "4h", 0, 0.2211, 0.5], ["Cl", "8l", 0.2407, -0.0017, 0.7193]], "relaxed_in": "r²SCAN+U+rVV10 (U = 1 eV on Cr)", "starting_structure": "a calculated one from the Alexandria database"}, "values": {"band_gap_eV": 0.0, "sizes_of_the_largest_moments_within_atomic_spheres_μB": {"Cr": 2.75, "Ag": 0.41, "Cl": 0.15}}, "ground_state": {"method": "r²SCAN+U+rVV10", "program": "dft", "energy_above_hull_meV_per_atom": 38, "band_gap_eV": 0.0, "magnetic_order": "ferrimagnetic"}, "notes_on_the_results": {"notes": ["Neither spin has a gap at the Fermi level in HSE06.", "The remaining notes are on the crystal's structure and ground state.", "The crystal comes out as a metal with its U, which suits insulators: a U favours moments, and an order of charges or orbitals that would open a gap can be missed."]}, "run_times": {"this_property": ["HSE06 single point with band energies (12 atoms, 64 k-points, bands at 8 k-points, spin-polarised): 82 s on 16 vCPUs (AMD EPYC).", "HSE06 single point with band energies (12 atoms, 64 k-points, bands at 8 k-points, spin-polarised): 57 s on 32 vCPUs (AMD EPYC).", "PBEsol+U single point, 6 runs (12 atoms, 8 k-points, spin-polarised): 9 to 11 s each on 4 vCPUs (AMD EPYC), summing to 61 s.", "PBEsol+U search for the lowest filling of the orbitals (12 atoms, 8 k-points, spin-polarised, light settings): 8 s on 4 vCPUs (AMD EPYC).", "Together these used 57 vCPU-minutes."]}}